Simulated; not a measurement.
{"formula": "Cd3O2F2", "space_group": "P2_1/c", "property": "relaxed structure and formation energy", "method": {"name": "r²SCAN", "program": "dft", "known_error": "On oxides and halides in our tests, it missed measured formation enthalpies by 0.07 eV per atom and volumes by 1% on average. Its competing phases and elements may have used any of our builds. Put on one zero, their energies agreed within 0.13 meV per atom in nine of ten, but about one magnetic run in fifty ended in another state."}, "notes": ["A learned potential took the relaxation's first steps, and DFT finished it. No distortion of lower symmetry was looked for, except any that an order of spins or orbitals brings, so the crystal may be unstable against one.", "The hull is built from a list of measured and predicted phases of these elements, in the same method. Most of those were relaxed by a learned potential and then loosely by DFT, which in a few left the potential's cell as it was.", "A label such as Cd1 counts that element's sites, in the structure's order.", "The formation energy is relative to hcp Cd, O₂ molecules and F₂ molecules.", "Our list of phases has no other structure of this formula, so none was compared.", "The gap of an oxide of Zn, Cd, In or tetravalent Sn in r²SCAN is often half the real one."], "structure": {"cell": {"a": 6.295, "b": 6.309, "c": 6.178, "beta": 118.66}, "sites": [["Cd", "2a", 0, 0, 0], ["Cd", "4e", 0.3329, 0.0687, 0.7156], ["O", "4e", 0.3416, 0.1201, 0.0797], ["F", "4e", 0.102, 0.6518, 0.9029]], "relaxed_in": "r²SCAN", "before_relaxation": {"source": "a calculated one, made by putting other elements into a structure from the Materials Project or the Crystallography Open Database and relaxing it with the learned potential PET-OMat", "space_group": "P2_1/c", "cell": {"a": 6.389, "b": 6.419, "c": 6.389, "beta": 119.37}, "sites": [["Cd", "2a", 0, 0, 0], ["Cd", "4e", 0.3336, 0.0723, 0.7189], ["O", "4e", 0.3411, 0.1203, 0.0766], ["F", "4e", 0.1051, 0.648, 0.9063]]}}, "values": {"formation_energy_eV_per_atom": -1.723, "energy_above_hull_meV_per_atom": 67, "cohesive_energy_eV_per_atom": 3.24, "band_gap_eV": 1.35, "gap_is_direct": false, "least_direct_gap_eV": 1.44, "density_g_per_cm3": 6.28, "volume_Å3_per_atom": 15.38, "magnetic_order": "none", "dimensions_of_bonding": 3, "is_polar": false, "nearest_neighbours_Å": {"Cd–O": 2.1, "Cd–F": 2.25}, "neighbours": {"Cd1": "2 O at 2.10 Å (180° apart) and 4 F (2 at 2.44 and 2 at 2.45 Å) [CdO₂F₄ octahedron, uneven bonds, angles 81 to 99°]", "Cd2": "3 O (1 at 2.15, 1 at 2.17 and 1 at 2.25 Å) and 2 F at 2.25 and 2.53 Å [distorted CdO₃F₂ square pyramid]", "O": "4 Cd at 2.10 to 2.25 Å", "F": "4 Cd at 2.25 to 2.53 Å"}, "shortest_distances_of_other_pairs_Å": {"Cd–Cd": 3.23}, "lowest_mixture_of_other_formulas": [{"formula": "Cd4OF6", "space_group": "P4_2/nmc", "share_of_atoms": 0.524, "formation_energy_eV_per_atom": -2.274, "structure_is_from": "the Materials Project"}, {"formula": "CdO", "space_group": "Fm-3m", "share_of_atoms": 0.476, "formation_energy_eV_per_atom": -1.257, "structure_is_from": "the Materials Project"}], "energy_above_that_mixture_meV_per_atom": 67}, "notes_on_the_results": {"notes": ["Through its 2 O and 4 F, Cd1 shares edges with 4 Cd, and corners with 10 Cd (Cd–O/F–Cd 112 to 129°). Through its 3 O and 2 F, Cd2 shares edges with 4 Cd, and corners with 7 Cd (Cd–O/F–Cd 112 to 122°).", "No moments survive from a start with parallel spins.", "The band gap is indirect, from a point near k = (0.46, 0.32, −0.21) to Γ. The least direct gap lies at Γ. Here k is in the reciprocal axes of the conventional cell."]}, "run_times": {"relaxation_and_ground_state": ["The learned potential PET-MAD, first guess at the structure, which DFT may not use (14 atoms): 10 s on 4 vCPUs (AMD EPYC).", "r²SCAN single point, 2 runs (14 atoms): 18 s (48 k-points, spin-polarised) and 24 s (180 k-points) on 4 vCPUs (Intel Xeon).", "r²SCAN relaxation (14 atoms, 48 k-points, 5 steps): 5 s on 16 vCPUs (AMD EPYC).", "r²SCAN single point with band energies (14 atoms, 48 k-points, bands at 112 k-points): 10 s on 16 vCPUs (AMD EPYC).", "r²SCAN single point with band energies, 2 runs (14 atoms, 48 k-points): 10 s (bands at 25 k-points) and 10 s (bands at 15 k-points) on 4 vCPUs (Intel Xeon).", "Together these used 8.8 vCPU-minutes."]}}